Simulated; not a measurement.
{"formula": "CaPt2AlSi", "space_group": "P4/nmm", "property": "relaxed structure and formation energy", "method": {"name": "r²SCAN", "program": "our DFT code", "known_error": "On alloys and other crystals with few anions or none in our tests, it missed measured formation enthalpies by 0.05 eV per atom and volumes by 1.5% on average. Its competing phases and elements may have used any of our builds. Put on one zero, their energies agreed within 0.13 meV per atom in nine of ten, but about one magnetic run in fifty ended in another state."}, "notes": ["A learned potential took the relaxation's first steps, and DFT finished it. No distortion of lower symmetry was looked for, except any that an order of spins or orbitals brings, so the crystal may be unstable against one.", "The values with spin–orbit coupling rest on a further run, with no atom moved. All the others leave it out. In our tests on six compounds, our DFT code and VASP differed by 0.01 eV per atom on average in the coupling's effect on the formation energy.", "The hull is built from a list of measured and predicted phases of these elements, in the same method. Most of those were relaxed by a learned potential and then loosely by DFT, which in a few left the potential's cell as it was.", "In our tests the cohesive energies of 22 transition metals missed by 0.4 eV per atom on average, and a compound carries its elements' errors in proportion.", "The states at the Fermi level are averaged over about 0.1 eV.", "A label such as Pt1 counts that element's sites, in the structure's order.", "The formation energy is relative to fcc Ca, fcc Pt, fcc Al and diamond Si.", "Our list of phases has no other structure of this formula, so none was compared."], "values": {"formation_energy_eV_per_atom": -1.086, "energy_above_hull_meV_per_atom": 1, "cohesive_energy_eV_per_atom": 5.43, "band_gap_eV": 0.0, "states_at_fermi_level_per_eV_per_atom": 0.53, "unenhanced_sommerfeld_coefficient_mJ_per_K2_per_mol_of_atoms": 1.24, "density_g_per_cm3": 9.0, "volume_Å3_per_atom": 17.91, "magnetic_order": "none", "formation_energy_with_spin_orbit_eV_per_atom": -1.07, "band_gap_with_spin_orbit_eV": 0.0, "states_at_fermi_level_with_spin_orbit_per_eV_per_atom": 0.54, "dimensions_of_bonding": 3, "is_polar": false, "nearest_neighbours_Å": {"Pt–Si": 2.41, "Pt–Al": 2.55, "Ca–Pt": 3.16}, "neighbours": {"Ca": "8 Pt (4 at 3.16 and 4 at 3.28 Å), 4 Si at 3.18 Å and 4 Al at 3.37 Å", "Pt1": "4 Si at 2.46 Å, 4 Pt at 2.93 Å and 4 Ca at 3.28 Å", "Pt2": "1 Si at 2.41 Å, 4 Al at 2.55 Å and 4 Ca at 3.16 Å", "Al": "4 Pt at 2.55 Å, 4 Al at 2.93 Å and 4 Ca at 3.37 Å [distorted cuboctahedron]", "Si": "5 Pt (1 at 2.41 and 4 at 2.46 Å) and 4 Ca at 3.18 Å"}, "shortest_distances_of_other_pairs_Å": {"Si–Si": 3.95}, "lowest_mixture_of_other_formulas": [{"formula": "CaPtSi", "space_group": "P2_13", "share_of_atoms": 0.6, "formation_energy_eV_per_atom": -1.071, "structure_is_from": "the Materials Project"}, {"formula": "PtAl", "space_group": "P2_13", "share_of_atoms": 0.4, "formation_energy_eV_per_atom": -1.11, "structure_is_from": "the Materials Project"}], "energy_above_that_mixture_meV_per_atom": 1}, "structure": {"origin_choice": 2, "cell": {"a": 4.146, "c": 10.418}, "sites": [["Ca", "2c", 0.25, 0.25, 0.2446], ["Pt", "2a", 0.75, 0.25, 0], ["Pt", "2c", 0.25, 0.25, 0.642], ["Al", "2b", 0.75, 0.25, 0.5], ["Si", "2c", 0.25, 0.25, 0.8729]], "relaxed_in": "r²SCAN", "before_relaxation": {"source": "a calculated one from the Open Quantum Materials Database", "space_group": "P4/nmm", "origin_choice": 2, "cell": {"a": 4.181, "c": 10.445}, "sites": [["Ca", "2c", 0.25, 0.25, 0.2446], ["Pt", "2a", 0.75, 0.25, 0], ["Pt", "2c", 0.25, 0.25, 0.6419], ["Al", "2b", 0.75, 0.25, 0.5], ["Si", "2c", 0.25, 0.25, 0.8729]]}}, "notes_on_the_results": {"notes": ["The relaxed crystal is itself among the listed phases, one from OQMD.", "No lower state came from starting with parallel or opposed spins."]}, "run_times": {"relaxation_and_ground_state": ["The learned potential PET-MAD, first guess at the structure, which DFT may not use (10 atoms): 10 s on 4 vCPUs (AMD EPYC).", "Our DFT code, r²SCAN single point, 9 runs (10 atoms): from 10 s (196 k-points, light settings) to 25 s (196 k-points, spin-polarised, light settings) on 4 vCPUs (Intel Xeon), summing to 2.5 min.", "Our DFT code, r²SCAN single point, 3 runs (20 atoms, spin-polarised, light settings): from 14 s (98 k-points) to 29 s (100 k-points) on 16 vCPUs (Intel Xeon), summing to 64 s.", "Our DFT code, r²SCAN relaxation (10 atoms, 200 k-points, 4 steps): 21 s on 4 vCPUs (Intel Xeon).", "Our DFT code, r²SCAN relaxation (10 atoms, 486 k-points, 5 steps): 14 s on 16 vCPUs (Intel Xeon).", "Our DFT code, r²SCAN single point with band energies (10 atoms, 256 k-points, bands at 126 k-points): 20 s on 16 vCPUs (Intel Xeon).", "Our DFT code, r²SCAN single point with density of states (10 atoms, 147 k-points, 1,176-point k-mesh for the density of states): 16 s on 4 vCPUs (Intel Xeon).", "Our DFT code, r²SCAN+SOC single point with density of states (10 atoms, 147 k-points, 1,176-point k-mesh for the density of states): 27 s on 16 vCPUs (Intel Xeon).", "Together these used 47 vCPU-minutes."]}}